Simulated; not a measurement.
{"formula": "MnPd4In", "space_group": "C2/m", "property": "plasma frequency and Fermi velocity", "method": {"name": "r²SCAN", "program": "The DFT code and BoltzTraP2 26.3.1", "known_error": "In our tests on 28 metals, its plasma frequencies missed the measured ones by 13% in the median and were mostly too high, most of all in the magnets Fe and FeSn, at 1.7 and 2.6 times the measured."}, "notes": ["BoltzTraP2 interpolated the bands from 2176 irreducible k-points. The sums over the Fermi surface are at 300 K, without spin–orbit coupling. The plasma frequency is Drude's, unscreened. All electrons are taken to have one mean free path λ, which isn't calculated. Correlations that make electrons heavier are left out.", "These are the figures of the magnetic order that is given, and can change much with that order.", "The remaining notes are on the crystal's structure and ground state.", "r²SCAN can give a metal moments that are too large, or that the real one lacks, and can choose the wrong order."], "structure": {"cell": {"a": 9.085, "b": 3.754, "c": 5.826, "beta": 108.78}, "sites": [["Mn", "2a", 0, 0, 0], ["Pd", "4i", 0.3349, 0, 0.1626], ["Pd", "4i", 0.339, 0, 0.6748], ["In", "2c", 0, 0, 0.5]], "relaxed_in": "r²SCAN", "starting_structure": "a calculated one from the Alexandria database"}, "values": {"plasma_frequency_eV": 4.68, "rms_fermi_velocity_1e5_m_per_s": 6.22, "resistivity_times_mean_free_path_1e-16_ohm_m2": 14.9, "lowest_plasma_frequency_eV": 3.9, "highest_plasma_frequency_eV": 5.29, "resistivity_times_mean_free_path_along_best_axis_1e-16_ohm_m2": 11.7, "resistivity_times_mean_free_path_along_worst_axis_1e-16_ohm_m2": 21.1}, "ground_state": {"method": "r²SCAN", "program": "dft", "energy_above_hull_meV_per_atom": 52, "magnetic_order": "antiferromagnetic"}, "notes_on_the_results": {"notes": ["The plasma frequency is 5.29 eV at 6° from c, 4.75 along b and 3.90 at 6° from the normal to the bc plane, with a root mean square of 4.68. On their own k-mesh, these sums have 0.34 states per eV and atom at the Fermi level.", "The resistivity times λ is 11.7 × 10⁻¹⁶ Ω m² at 8° from c, 14.6 along b and 21.1 at 8° from the normal to the bc plane, with a harmonic mean of 14.9."]}, "run_times": {"this_property": ["r²SCAN single point with band energies, 13 runs (12 atoms, 432 k-points, spin-polarised): from 27 s (bands at 112 k-points) to 62 s (bands at 320 k-points) on 16 vCPUs (AMD EPYC), summing to 8.8 min.", "BoltzTraP2, band interpolation and Boltzmann transport, 4 runs (12 atoms, 12 bands): from 8 s (112 irreducible k-points) to 28 s (2,176 irreducible k-points) on 4 vCPUs (Intel Xeon), summing to 54 s.", "Together these used 2.4 vCPU-hours."]}}